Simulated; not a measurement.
{"formula": "La3TiO6", "space_group": "Cmc2_1", "property": "phonon spectrum", "method": {"name": "harmonic phonons by finite displacements in r²SCAN+U", "program": "Our DFT code for the forces and phonopy 4.13 for the interpolation, with our own scripts for the force constants and sums", "known_error": "In our tests of r²SCAN, 11 of 136 crystals with a measured structure had an imaginary mode, and in 7 crystals whose lowest mode was at 20i to 73i cm⁻¹, VASP's lay within 9 cm⁻¹ of it."}, "notes": ["The force constants are from frozen waves at 6 distinct wavevectors, on a superlattice that is at least 11 Å across.", "The LO–TO splitting is from Born charges and ε∞ found by perturbation theory in our DFT code with PBEsol+U, on the crystal as relaxed in PBEsol+U, with a U of 4 eV on Ti, so the longitudinal modes and the highest frequency are less sure than the rest.", "The optical frequencies at Γ are without the shift of the longitudinal modes.", "The zone's boundary is listed only where a wave doubles the cell.", "The dispersion's lines are in the reciprocal axes of the conventional cell, and run from Γ up to the wave that doubles the primitive cell. A point with * is interpolated, which is least sure for the lowest branches, and can make a real mode imaginary. At ζ = 0 the longitudinal modes have their shift for that direction. A mode with * that lies below the lowest calculated one may be the interpolation's own error.", "A negative frequency is an imaginary one.", "Wavevectors q are in the reciprocal axes of the conventional cell. After ≡ comes the shortest equivalent one.", "The remaining notes are on the crystal's structure and ground state.", "r²SCAN+U can choose the wrong magnetic order, or give one to a crystal that really has none.", "A U can give moments to a compound with one d electron that really has none, as it does the metal SrVO₃, and VO₂, whose ions really pair."], "caution": "Some of these results are doubtful; see the notes after them.", "structure": {"cell": {"a": 9.491, "b": 11.822, "c": 5.757}, "sites": [["La", "4a", 0, 0.1045, 0], ["La", "8b", 0.1947, 0.3925, 0.0385], ["Ti", "4a", 0, 0.308, 0.5735], ["O", "4a", 0, 0.2818, 0.2435], ["O", "4a", 0, 0.4488, 0.7486], ["O", "8b", 0.1579, 0.2435, 0.7395], ["O", "8b", 0.1586, 0.0115, 0.2719]], "relaxed_in": "r²SCAN+U (U = 1.4 eV on Ti)", "starting_structure": "a calculated one from the Alexandria database"}, "values": {"has_imaginary_modes": true, "most_imaginary_frequency_cm-1": -81, "most_imaginary_at": "q = (1, 0, 1/2)", "highest_frequency_cm-1": 631, "optical_frequencies_at_gamma_cm-1": [-60, -28, 64, 96, 97, 104, 107, 116, 121, 127, 140, 145, 146, 149, 160, 162, 164, 173, 177, 186, 188, 200, 205, 222, 233, 240, 243, 249, 265, 268, 271, 273, 275, 276, 288, 290, 292, 303, 325, 331, 347, 348, 360, 381, 382, 413, 414, 464, 470, 487, 492, 506, 519, 520, 565, 583, 611], "highest_longitudinal_frequency_at_gamma_cm-1": 631, "frequencies_at_zone_boundary_cm-1": {"q = (1, 0, 1/2)": [-81, -81, 81, 81, 90, 90, 100, 100, 106, 106, 126, 126, 145, 145, 155, 155, 156, 156, 169, 169, 180, 180, 182, 182, 209, 209, 218, 218, 224, 224, 250, 250, 251, 251, 288, 288, 295, 295, 321, 321, 338, 338, 360, 360, 364, 364, 399, 399, 404, 404, 447, 447, 490, 490, 497, 497, 596, 596, 610, 610], "q = (1, 0, 0) ≡ (0, 1, 0)": [-75, -67, 51, 63, 70, 84, 87, 91, 103, 103, 107, 112, 115, 128, 145, 148, 155, 160, 174, 174, 175, 178, 185, 197, 203, 209, 219, 229, 235, 242, 248, 261, 266, 267, 282, 286, 297, 301, 302, 306, 307, 314, 332, 349, 361, 374, 391, 398, 416, 420, 480, 493, 495, 506, 513, 521, 545, 562, 603, 616], "q = (1/2, 1/2, 0)": [-62, 28, 54, 60, 64, 75, 77, 94, 95, 112, 118, 122, 125, 128, 133, 146, 158, 161, 174, 177, 179, 186, 188, 204, 205, 214, 217, 233, 245, 251, 257, 258, 265, 270, 275, 279, 284, 286, 294, 308, 327, 328, 328, 353, 357, 361, 391, 395, 418, 434, 482, 485, 486, 502, 508, 530, 557, 564, 598, 608], "q = (1/2, 1/2, 1/2)": [-53, -53, 71, 71, 86, 86, 97, 97, 102, 102, 114, 114, 136, 136, 152, 152, 163, 163, 170, 170, 182, 182, 192, 192, 204, 204, 222, 222, 233, 233, 243, 243, 271, 271, 287, 287, 293, 293, 318, 318, 333, 333, 351, 351, 365, 365, 388, 388, 427, 427, 444, 444, 470, 470, 517, 517, 598, 598, 608, 608], "q = (0, 0, 1/2)": [18, 18, 65, 65, 71, 71, 91, 91, 92, 92, 116, 116, 131, 131, 145, 145, 161, 161, 180, 180, 181, 181, 182, 182, 196, 196, 232, 232, 236, 236, 238, 238, 248, 248, 286, 286, 287, 287, 325, 325, 345, 345, 358, 358, 363, 363, 383, 383, 436, 436, 450, 450, 469, 469, 506, 506, 599, 599, 619, 619]}, "dispersion_cm-1": {"(ζ, 0, 0)": {"ζ = 0": [-28, 0, 0, 0, 25, 64, 96, 97, 104, 107, 116, 121, 127, 140, 145, 146, 160, 162, 164, 165, 177, 185, 186, 188, 205, 222, 223, 240, 243, 249, 262, 268, 268, 271, 273, 275, 284, 288, 292, 303, 319, 325, 347, 348, 360, 381, 382, 413, 414, 428, 464, 470, 487, 492, 519, 520, 563, 565, 583, 611], "ζ = 1/2*": [-43, -9, 35, 52, 80, 81, 81, 89, 98, 100, 115, 119, 125, 128, 149, 154, 158, 165, 166, 167, 178, 186, 187, 194, 202, 217, 227, 235, 236, 251, 251, 265, 266, 272, 275, 277, 288, 290, 291, 316, 322, 326, 329, 337, 353, 385, 391, 409, 419, 419, 473, 486, 490, 491, 516, 525, 554, 565, 601, 607], "ζ = 1": [-75, -67, 51, 63, 70, 84, 87, 91, 103, 103, 107, 112, 115, 128, 145, 148, 155, 160, 174, 174, 175, 178, 185, 197, 203, 209, 219, 229, 235, 242, 248, 261, 266, 267, 282, 286, 297, 301, 302, 306, 307, 314, 332, 349, 361, 374, 391, 398, 416, 420, 480, 493, 495, 506, 513, 521, 545, 562, 603, 616]}, "(0, ζ, 0)": {"ζ = 0": [-60, -28, 0, 0, 0, 64, 96, 97, 104, 107, 116, 121, 127, 140, 145, 148, 149, 160, 164, 173, 175, 181, 188, 200, 203, 205, 222, 233, 240, 243, 264, 265, 268, 271, 275, 276, 280, 290, 292, 303, 325, 331, 346, 348, 353, 360, 381, 391, 413, 464, 467, 486, 492, 506, 519, 520, 555, 569, 583, 611], "ζ = 1/2*": [-84, -22, 34, 45, 68, 70, 84, 96, 99, 105, 110, 117, 124, 128, 134, 145, 152, 162, 169, 172, 181, 182, 190, 204, 206, 206, 212, 235, 236, 249, 253, 262, 264, 269, 279, 282, 288, 293, 296, 306, 313, 320, 336, 348, 364, 369, 384, 394, 413, 438, 479, 490, 498, 503, 515, 522, 555, 564, 592, 613], "ζ = 7/12*": [-85, -33, 39, 49, 67, 77, 89, 96, 98, 104, 109, 115, 120, 128, 133, 146, 153, 163, 169, 172, 181, 182, 194, 201, 205, 206, 212, 234, 237, 249, 249, 262, 263, 268, 281, 282, 291, 295, 296, 307, 312, 318, 335, 348, 364, 371, 386, 395, 414, 433, 480, 490, 501, 502, 513, 522, 553, 564, 594, 614], "ζ = 1": [-75, -67, 51, 63, 70, 84, 87, 91, 103, 103, 107, 112, 115, 128, 145, 148, 155, 160, 174, 174, 175, 178, 185, 197, 203, 209, 219, 229, 235, 242, 248, 261, 266, 267, 282, 286, 297, 301, 302, 306, 307, 314, 332, 349, 361, 374, 391, 398, 416, 420, 480, 493, 495, 506, 513, 521, 545, 562, 603, 616]}, "(0, 0, ζ)": {"ζ = 0": [-60, -28, 0, 0, 0, 73, 96, 97, 104, 107, 116, 121, 127, 140, 146, 149, 152, 160, 162, 168, 173, 177, 186, 188, 200, 217, 223, 233, 243, 244, 249, 265, 270, 271, 273, 276, 288, 290, 292, 303, 309, 331, 346, 347, 348, 381, 382, 413, 414, 429, 465, 470, 487, 499, 506, 519, 565, 582, 611, 631], "ζ = 1/4*": [-42, -16, 35, 47, 74, 89, 89, 92, 98, 104, 111, 112, 123, 132, 133, 142, 153, 161, 171, 172, 179, 182, 191, 192, 204, 206, 224, 234, 237, 238, 240, 256, 259, 264, 279, 284, 286, 290, 307, 317, 321, 337, 349, 353, 354, 369, 382, 406, 425, 428, 460, 462, 474, 488, 504, 515, 588, 589, 609, 629], "ζ = 1/2": [18, 18, 65, 65, 71, 71, 91, 91, 92, 92, 116, 116, 131, 131, 145, 145, 161, 161, 180, 180, 181, 181, 182, 182, 196, 196, 232, 232, 236, 236, 238, 238, 248, 248, 286, 286, 287, 287, 325, 325, 345, 345, 358, 358, 363, 363, 383, 383, 436, 436, 450, 450, 469, 469, 506, 506, 599, 599, 619, 619]}}, "density_of_states": {"bin_width_cm-1": 40, "percent_of_modes": [1, 5, 11, 9, 12, 9, 9, 9, 7, 5, 4, 4, 5, 1, 3, 3], "percent_imaginary": 3.0}, "mean_frequency_cm-1": null, "zero_point_energy_meV_per_atom": null, "vibrational_entropy_J_per_K_mol_atoms": null, "isochoric_heat_capacity_J_per_K_mol_atoms": null}, "ground_state": {"method": "r²SCAN+U", "program": "our DFT code", "energy_above_hull_meV_per_atom": 75, "magnetic_order": "ferromagnetic", "kind_of_order_is_decided_in_this_method": false}, "notes_on_the_results": {"notes": ["There are imaginary modes at 5 of the 6 wavevectors that were calculated. The lowest calculated mode is 81i cm⁻¹ at q = (1, 0, 1/2). It has 61% of its kinetic energy on La and 33% on Ti. Ti moves furthest. So the crystal would distort at 0 K, unless zero-point motion prevents it. Heat can make such a structure stable, which harmonic phonons can't show.", "The sums over the modes don't count as values, since they need every mode to be real. With every imaginary mode, which is 3.0% of all, taken as a real one of the same size, the sums over the zone give a mean frequency of 268 cm⁻¹, a zero-point energy of 49.9 meV per atom, and at 298 K an entropy of 25.5 and a heat capacity of 21.2 J/(K·mol of atoms). The lowest gap in the spectrum runs from 530 to 545 cm⁻¹.", "The forces are those of its calculated ferromagnetic order at 0 K.", "The remaining notes are on the crystal's structure and ground state.", "The magnetic order is undecided, since the lowest states are too close to rank with confidence.", "The gap depends on the order: in r²SCAN+U and on the same k-points, another state, with opposed spins and no net moment, has a gap that is 0.06 eV wider."]}, "run_times": {"this_property": ["Our DFT code, r²SCAN+U single point, 146 runs (spin-polarised): from 56 s (20 atoms, 192 k-points) to 9.0 min (40 atoms, 96 k-points) on 16 vCPUs (AMD EPYC), summing to 12 h.", "Our DFT code, PBEsol+U single point, 4 runs (20 atoms, spin-polarised): from 8 s (16 k-points, light settings) to 29 s (32 k-points) on 4 vCPUs, summing to 62 s.", "Our DFT code, PBEsol+U single point (20 atoms, 120 k-points, spin-polarised): 34 s on 16 vCPUs (Intel Xeon).", "Our DFT code, PBEsol+U search for the lowest filling of the orbitals, 2 runs (20 atoms, 8 k-points, spin-polarised, light settings): 7 to 80 s each on 4 vCPUs.", "Our DFT code, PBEsol+U relaxation (20 atoms, 32 k-points, spin-polarised, 8 steps): 72 s on 4 vCPUs (Intel Xeon 6975P-C).", "Our DFT code, PBEsol+U single point with band energies, 2 runs (20 atoms, 120 k-points, spin-polarised): 42 s (bands at 4 k-points) and 11 min (bands at 55 k-points) on 4 vCPUs (AMD EPYC).", "Our DFT code, PBEsol+U DFPT permittivity and Born charges with their ground state (20 atoms, 54 k-points, 96-point k-mesh for the field's response in a reduced basis, spin-polarised): 2.6 min on 16 vCPUs (AMD EPYC).", "phonopy, phonon spectrum and thermal properties from given force constants (20 atoms): 4 s on 4 vCPUs (AMD EPYC).", "phonopy, phonon density of states from given force constants (20 atoms): 2 s on 4 vCPUs (AMD EPYC).", "phonopy, phonon dispersion from given force constants (20 atoms): 2 s on 4 vCPUs (AMD EPYC).", "Together these used 187 vCPU-hours."]}}